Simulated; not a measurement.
{"formula": "CaPt3Si2", "space_group": "C2/m", "property": "band gap", "method": {"name": "HSE06, without phonons or spin–orbit coupling", "program": "dft", "known_error": "In our tests HSE06 closed several narrow gaps, of up to 0.3 eV, and an optical one of 0.75 eV. A zero can also be false where the real crystal has a lower symmetry."}, "structure": {"cell": {"a": 14.578, "b": 4.072, "c": 7.647, "beta": 113.18}, "sites": [["Ca", "4i", 0.16, 0, 0.0786], ["Pt", "4i", 0.0269, 0, 0.3337], ["Pt", "4i", 0.3222, 0, 0.5806], ["Pt", "4i", 0.3814, 0, 0.2682], ["Si", "4i", 0.1714, 0, 0.6367], ["Si", "4i", 0.4846, 0, 0.8372]], "relaxed_in": "r²SCAN", "starting_structure": "a calculated one from the Alexandria database"}, "values": {"band_gap_eV": 0.0, "band_gap_with_spin_orbit_eV": null}, "ground_state": {"method": "r²SCAN", "program": "dft", "energy_above_hull_meV_per_atom": 36, "band_gap_eV": 0.0, "band_gap_with_spin_orbit_eV": 0.0, "magnetic_order": "none"}, "notes_on_the_results": {"notes": ["HSE06 with spin–orbit coupling wasn't run, since so plain a metal would have no gap with it either.", "The remaining notes are on the crystal's structure and ground state.", "Another structure of this formula, one built by analogy with a form of YPt₃Si₂, in space group C2/m too but with its atoms arranged differently, lies 36 meV per atom below the crystal."]}, "run_times": {"this_property": ["HSE06 single point with band energies (12 atoms, 80 k-points, bands at 7 k-points): 27 s on 16 vCPUs (AMD EPYC)."]}}